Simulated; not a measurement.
{"formula": "ScZr2Fe", "space_group": "Pnma", "property": "plasma frequency and Fermi velocity", "method": {"name": "r²SCAN", "program": "The DFT code and BoltzTraP2 26.3.1", "known_error": "In our tests on 28 metals, its plasma frequencies missed the measured ones by 13% in the median and were mostly too high, most of all in the magnets Fe and FeSn, at 1.7 and 2.6 times the measured."}, "notes": ["BoltzTraP2 interpolated the bands from 752 irreducible k-points. The sums over the Fermi surface are at 300 K, without spin–orbit coupling. The plasma frequency is Drude's, unscreened. All electrons are taken to have one mean free path λ, which isn't calculated. Correlations that make electrons heavier are left out.", "These are the figures of the magnetic order that is given, and can change much with that order.", "The remaining notes are on the crystal's structure and ground state.", "r²SCAN puts the magnetic metals Cr, Fe and Co too low in energy beside many of their compounds, so one that has been made can seem unstable, most of all where that element is among its competing phases.", "r²SCAN can give a metal moments that are too large, or that the real one lacks, and can choose the wrong order."], "values": {"plasma_frequency_eV": 1.58, "rms_fermi_velocity_1e5_m_per_s": 1.35, "resistivity_times_mean_free_path_1e-16_ohm_m2": 29.0, "lowest_plasma_frequency_eV": 1.37, "highest_plasma_frequency_eV": 1.71, "resistivity_times_mean_free_path_along_best_axis_1e-16_ohm_m2": 25.3, "resistivity_times_mean_free_path_along_worst_axis_1e-16_ohm_m2": 36.0}, "structure": {"cell": {"a": 6.359, "b": 8.871, "c": 5.797}, "sites": [["Sc", "4c", 0.0329, 0.25, 0.1323], ["Zr", "8d", 0.1772, 0.0617, 0.6768], ["Fe", "4c", 0.391, 0.25, 0.9345]], "relaxed_in": "r²SCAN", "starting_structure": "a calculated one from the Alexandria database"}, "ground_state": {"method": "r²SCAN", "program": "dft", "energy_above_hull_meV_per_atom": 144, "magnetic_order": "antiferromagnetic"}, "notes_on_the_results": {"notes": ["The plasma frequency is 1.71 eV along a, 1.65 along b and 1.37 along c, with a root mean square of 1.58. On their own k-mesh, these sums have 1.08 states per eV and atom at the Fermi level.", "The resistivity times λ is 25.3 × 10⁻¹⁶ Ω m² along a, 27.8 along b and 36.0 along c, with a harmonic mean of 29.0."]}, "run_times": {"this_property": ["r²SCAN single point with band energies, 8 runs (16 atoms, 294 k-points, spin-polarised): from 72 s (bands at 54 k-points) to 7.5 min (bands at 320 k-points) on 16 vCPUs, summing to 27 min.", "BoltzTraP2, band interpolation and Boltzmann transport, 4 runs (16 atoms, 22 bands): from 5 s (54 irreducible k-points) to 8 s (752 irreducible k-points) on 4 vCPUs (AMD EPYC), summing to 23 s.", "Together these used 7.3 vCPU-hours."]}}